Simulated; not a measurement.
{"formula": "YBi(BO3)2", "space_group": "R-3", "property": "Seebeck coefficient against doping and temperature", "of": {"carriers": "electrons"}, "method": {"name": "Boltzmann equation at a constant relaxation time, on HSE06's bands with spin–orbit coupling, as our own script fitted them to its levels and r²SCAN's", "program": "The DFT code and BoltzTraP2 26.3.1", "known_error": "In our only tests with gaps over 1 eV in r²SCAN, on three oxides and TiCoSb, whose gaps reach 2.2 eV, it fell short of all 14 measured coefficients, typically by a third."}, "notes": ["BoltzTraP2 interpolated the bands from 243 k-points that symmetry leaves distinct, and misses further points near the edges by about 1 meV.", "Each mass is that of one parabolic band with as many electrons and the same conductivity or Seebeck coefficient.", "The values without an axis are for grains of all orientations side by side.", "While one sign of carrier conducts, the coefficient depends on how the relaxation time changes with energy, and not on its length. The second set of values has scattering in proportion to the density of states, which in doped crystals missed measurements by more, nearly always falling short, and sometimes had the wrong sign.", "The highest power factor is sought among the dopings of 10¹⁷ to 10²¹ per cm³ that give the coefficient the carriers' own sign, and leave the Fermi level within 0.5 eV of the gap.", "Doping only moves the Fermi level in the static crystal's bands, which is crude at 10²¹ per cm³. Phonon drag and polarons are left out, and whether the crystal can be so doped or so heated isn't calculated.", "The remaining notes are on the crystal's structure and ground state.", "With spin–orbit coupling a gap in r²SCAN is usually too narrow, so it needn't be nearer the real one than the gap without."], "structure": {"cell": {"a": 5.052, "c": 16.888}, "sites": [["Y", "3a", 0, 0, 0], ["Bi", "3b", 0, 0, 0.5], ["B", "6c", 0, 0, 0.2512], ["O", "18f", 0.0155, 0.2802, 0.7485]], "relaxed_in": "r²SCAN", "starting_structure": "a calculated one, made by putting other elements into a structure from the Materials Project or the Crystallography Open Database and relaxing it with the learned potential PET-OMat"}, "values": {"net_doping_per_cm3": [1e+18, 1e+19, 1e+20, 1e+21], "seebeck_coefficient_microvolt_per_K": {"300 K": [-659, -461, -267, -103], "600 K": [-748, -549, -352, -162], "900 K": [-784, -586, -387, -190]}, "seebeck_coefficient_with_scattering_by_density_of_states_microvolt_per_K": {"300 K": [-593, -396, -204, -40], "600 K": [-685, -486, -289, -100], "900 K": [-735, -536, -338, -142]}, "seebeck_coefficient_by_axis_microvolt_per_K": {"a": {"300 K": [-658, -460, -266, -101], "600 K": [-745, -547, -350, -160], "900 K": [-782, -583, -385, -187]}, "c": {"300 K": [-660, -463, -269, -106], "600 K": [-752, -553, -356, -167], "900 K": [-788, -589, -391, -194]}}, "conductivity_over_relaxation_time_1e18_per_ohm_m_s": {"300 K": [0.014, 0.14, 1.4, 11], "600 K": [0.0091, 0.091, 0.89, 7.5], "900 K": [0.006, 0.06, 0.6, 5.2]}, "conductivity_over_relaxation_time_by_axis_1e18_per_ohm_m_s": {"a": {"300 K": [0.014, 0.14, 1.3, 11], "600 K": [0.0087, 0.087, 0.85, 7.2], "900 K": [0.0057, 0.057, 0.56, 4.9]}, "c": {"300 K": [0.015, 0.15, 1.5, 12], "600 K": [0.0099, 0.099, 0.97, 8.3], "900 K": [0.0067, 0.067, 0.66, 5.8]}}, "fermi_level_above_the_conduction_band_bottom_eV": {"300 K": [-0.14, -0.08, -0.01, 0.08], "600 K": [-0.34, -0.22, -0.1, 0.03], "900 K": [-0.57, -0.39, -0.21, -0.02]}, "conductivity_mass_in_electron_masses": {"300 K": [2.0, 2.0, 2.0, 2.5], "600 K": [3.1, 3.1, 3.2, 3.7], "900 K": [4.7, 4.7, 4.7, 5.4]}, "seebeck_mass_in_electron_masses": {"300 K": [3.6, 3.6, 3.6, 3.7], "600 K": [3.6, 3.6, 3.6, 3.4], "900 K": [3.2, 3.2, 3.1, 2.9]}, "highest_power_factor_over_relaxation_time_1e10_W_per_m_K2_s": {"300 K": 13, "600 K": 20, "900 K": 19}, "doping_at_that_power_factor_per_cm3": {"300 K": 4e+20, "600 K": 8e+20, "900 K": 9e+20}, "seebeck_coefficient_at_that_power_factor_microvolt_per_K": {"300 K": -156, "600 K": -183, "900 K": -196}, "gap_of_these_bands_eV": 4.31}, "ground_state": {"method": "r²SCAN", "program": "dft", "energy_above_hull_meV_per_atom": 23, "magnetic_order": "none"}, "notes_on_the_results": {"notes": ["The bands are r²SCAN's, corrected by a fit to HSE06's own levels at 51 k-points. Near the edges the fit misses a point that is left out of it by about 1 meV, on average.", "The bands have a gap of 4.31 eV, against a gap of 3.50 eV in r²SCAN with spin–orbit coupling.", "Within 0.3 eV of their bottom, the conduction bands have minima at the zone-boundary point k = (0.5, 0, 0.5) (3 valleys) and at the zone-boundary point k = (0, 0, 1.5) (one valley, 0.16 eV higher). Here k is in the reciprocal axes of the conventional cell. Valleys with a barrier of under 15 meV between them count as one.", "The remaining notes are on the crystal's structure and ground state.", "Without spin–orbit coupling, a wide gap in r²SCAN of an oxide of Bi is typically within about 10% of the measured edge of absorption."]}, "run_times": {"this_property": ["r²SCAN+SOC single point with band energies, 4 runs (10 atoms, 81 k-points): from 7 s (bands at 10 k-points) to 17 s (bands at 122 k-points) on 16 vCPUs (AMD EPYC), summing to 47 s.", "r²SCAN+SOC single point with band energies (10 atoms, 81 k-points, bands at 4 k-points): 9 s on 4 vCPUs (AMD EPYC).", "Gaussian-process model of a hybrid's correction to the bands, 3 runs: 1 to 2 s each on 4 vCPUs (AMD EPYC), summing to 4 s.", "HSE06+SOC single point with band energies, 2 runs (10 atoms, 50 k-points, light settings): 56 s (bands at 23 k-points) and 60 s (bands at 18 k-points) on 16 vCPUs (AMD EPYC).", "BoltzTraP2, band interpolation and Boltzmann transport (10 atoms, 3 bands, 243 irreducible k-points): 3 s on 4 vCPUs (AMD EPYC).", "BoltzTraP2, band interpolation and search for valleys (10 atoms, 3 bands, 243 irreducible k-points): 2 s on 4 vCPUs (AMD EPYC).", "Together these used 45 vCPU-minutes."]}}